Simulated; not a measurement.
{"formula": "PdSbF6", "space_group": "Fm-3m", "property": "plasma frequency and Fermi velocity", "method": {"name": "r²SCAN", "program": "The DFT code and BoltzTraP2 26.3.1", "known_error": "In our tests on 28 metals, its plasma frequencies missed the measured ones by 13% in the median and were mostly too high, most of all in the magnets Fe and FeSn, at 1.7 and 2.6 times the measured."}, "notes": ["BoltzTraP2 interpolated the bands from 56 irreducible k-points. The sums over the Fermi surface are at 300 K, without spin–orbit coupling. The plasma frequency is Drude's, unscreened. All electrons are taken to have one mean free path λ, which isn't calculated. Correlations that make electrons heavier are left out.", "These are the figures of the magnetic order that is given, and can change much with that order.", "The remaining notes are on the crystal's structure and ground state.", "Without a U, r²SCAN can turn an insulating oxide or halide with moments into a metal.", "r²SCAN can give a metal moments that are too large, or that the real one lacks, and can choose the wrong order."], "caution": "Some of these results are doubtful; see the notes after them.", "structure": {"cell": {"a": 8.4}, "sites": [["Pd", "4a", 0, 0, 0], ["Sb", "4b", 0.5, 0.5, 0.5], ["F", "24e", 0.2678, 0, 0]], "relaxed_in": "r²SCAN", "starting_structure": "a calculated one from the Alexandria database"}, "values": {"plasma_frequency_eV": 1.18, "rms_fermi_velocity_1e5_m_per_s": 3.05, "resistivity_times_mean_free_path_1e-16_ohm_m2": 127, "spin_polarisation_of_current_percent": -49}, "ground_state": {"method": "r²SCAN", "program": "dft", "energy_above_hull_meV_per_atom": 96, "magnetic_order": "ferromagnetic"}, "notes_on_the_results": {"notes": ["The mean plasma frequency is 0.60 eV for the majority spin and 1.02 eV for the minority spin, which add in squares. In these sums the two spins have 0.02 and 0.09 states per eV and atom, with root-mean-square velocities of 3.95 and 2.85 × 10⁵ m/s. With one relaxation time, the current's spin polarisation is 49%, in favour of the minority spin.", "In this method it has few carriers, whose number rests on a slight overlap of the bands, so these figures are only rough."]}, "run_times": {"this_property": ["r²SCAN single point with band energies (8 atoms, 9×9×9 k-mesh, bands at 29 k-points, spin-polarised): 15 s on 4 vCPUs (AMD EPYC).", "r²SCAN single point with band energies, 2 runs (8 atoms, 9×9×9 k-mesh, spin-polarised): 8 s (bands at 56 k-points) and 11 s (bands at 320 k-points) on 16 vCPUs (AMD EPYC).", "BoltzTraP2, band interpolation and Boltzmann transport, 2 runs (8 atoms, 4 bands): 3 s (29 irreducible k-points) and 3 s (56 irreducible k-points) on 4 vCPUs (AMD EPYC).", "Together these used 6.5 vCPU-minutes."]}}